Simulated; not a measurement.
{"formula": "GeF2", "space_group": "C2/c", "property": "refractive index and optical absorption", "method": {"name": "r²SCAN+rVV10 by independent particles, moved to HSE06's gap, without excitons, local fields, phonons or spin–orbit coupling", "program": "dft", "known_error": "In our tests on 54 crystals with direct gaps over 1.2 eV, it missed the refractive index measured below the gap by 3% on average, while Abbe numbers were about a quarter too high, and absorption near the edge was often only half the measured."}, "notes": ["Local fields would lower the index and the absorption most for light polarised perpendicular to its chains.", "The onsets rest on HSE06's gap, which is too narrow in such halides, and leave out excitons, which lower a real edge and so take back part of that error. In our tests on five, that gap lay from 1.5 eV under the measured edge of absorption to 0.3 above it.", "Coordinates of k are in the reciprocal axes of the conventional cell.", "The remaining notes are on the crystal's structure and ground state.", "The gap of a halide in r²SCAN+rVV10 is typically 25 to 35% too narrow, by our tests."], "caution": "The crystal's structure or ground state is in some doubt; see the notes after the results.", "structure": {"cell": {"a": 7.547, "b": 4.712, "c": 5.203, "beta": 96.57}, "sites": [["Ge", "4e", 0, 0.2125, 0.25], ["F", "8f", 0.1427, 0.0707, 0.624]], "relaxed_in": "r²SCAN+rVV10", "starting_structure": "a calculated one from the Alexandria database"}, "values": {"refractive_index_at_long_wavelengths": 1.73, "electronic_permittivity": 2.99, "refractive_index_at_589_nm": 1.76, "refractive_index_at_589_nm_by_polarisation": {"along b": 1.72, "along a": 1.73, "perpendicular to the ab plane": 1.84}, "birefringence_at_long_wavelengths": 0.1, "birefringence_at_589_nm": 0.117, "abbe_number": 30, "onset_of_direct_absorption_at_1_per_μm_eV": 5.46, "onset_above_band_gap_eV": 0.46, "onset_of_direct_absorption_at_10_per_μm_eV": 5.64, "direct_absorption_at_589_nm_per_μm": 0, "efficiency_of_an_ideal_solar_cell_0.5_μm_thick_by_direct_absorption_percent": 0.0}, "ground_state": {"method": "r²SCAN+rVV10", "program": "dft", "energy_above_hull_meV_per_atom": 39, "magnetic_order": "none"}, "notes_on_the_results": {"notes": ["Every transition is moved up by 0.79 eV, which makes the least direct gap 5.04 eV, as in HSE06. The band gap in HSE06 is 5.00 eV, and without phonons nothing is absorbed between the two.", "The transition across r²SCAN+rVV10's least direct gap, at the zone-boundary point k = (1, 0, 0), is forbidden or nearly so: its Kane energy 2|p|²/m is under 0.01 eV. The first transition at that point whose mean Kane energy is 1 eV or more lies 0.56 eV higher.", "Direct absorption that is under 1 per μm, but can still matter in a thick piece, begins at the least direct gap of 5.04 eV.", "Some polarisation reaches 1 per μm at 5.34 eV, and at 5.64 eV all of them do, a spread of 0.31 eV. The first polarisation lies along b and the last nearly perpendicular to the bc plane, 90° apart.", "Up to 12 eV, the mean ε₂, smoothed by 0.1 eV, has 5 peaks, of which the lowest in energy and the most prominent are 3.5 at 6.3 eV, 3.8 at 6.9 eV, 4.3 at 7.9 eV and 2.5 at 10.7 eV.", "The remaining notes are on the crystal's structure and ground state.", "Another structure of this formula, a measured one (COD 1528938) in space group P2_12_12_1, lies 18 meV per atom below the crystal."]}, "run_times": {"this_property": ["HSE06 single point with band energies (6 atoms, 75 k-points, bands at 2 k-points): 8 s on 16 vCPUs (AMD EPYC).", "r²SCAN+rVV10 single point with independent-particle optics (6 atoms, 192 k-points, 48 bands, k·p interpolation between the k-points): 18 s on 4 vCPUs (AMD EPYC).", "r²SCAN+rVV10 single point with independent-particle optics (6 atoms, 192 k-points, 1 k-point for the optics, 12 empty bands): 9 s on 4 vCPUs (AMD EPYC).", "Together these used 3.9 vCPU-minutes."]}}